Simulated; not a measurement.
{"property": "binding energies and charge levels of a defect pair", "host": "zinc-blende InP", "formula": "InP", "space_group": "F-43m", "defect": "Be on a site of In next to Se on a site of P", "symbol": "Be_In–Se_P", "method": "The defects' values and the gaps are calculated by DFT, and not measured. The main ones are the hybrid HSE06's, with r²SCAN's beside them where those were obtained. The program is the DFT code, a plane-wave PAW code, at 420 eV, with one mean-value k-point in each supercell. In every functional the cell is held at r²SCAN's lattice, and the host's sites and the distances between them are r²SCAN's. At each charge r²SCAN relaxed many starts in the small cell (sites, bonds made or broken, spins and random moves), and the best of those in the main cell. HSE06 then relaxed the best few at the charges that might be stable, with further starts where a carrier might settle on one atom. In the main cell the lowest states' energies add r²SCAN's change from that k-point to a 2×2×2 mesh. Charged cells have Kumagai and Oba's correction (Phys. Rev. B 89, 195205), by our own code, with the static permittivity. Band edges are the perfect crystal's in the same functional, a hybrid's from a coarse mesh plus r²SCAN's change to a fine one, and they aren't shifted to the measured gap. As a check of the size, r²SCAN's lowest structures were relaxed again in the large cell. There is no spin–orbit coupling, dispersion term or vibrational energy. Each run's spin is collinear and fixed. Open shells with no net spin were tried only on dangling bonds in a covalent crystal, or where some moments had turned over by themselves. Holes on separate anions were mostly tried only with parallel spins, so their net spin is undecided.", "known_error": "Against 60 measured levels of pairs, most of them in Si and none a deep one in an oxide, this method's HSE06 missed by 0.09 eV on average and by at most 0.42, so close levels or spins may be in the wrong order, and 14 of the 60 came out metastable or at or beyond a band's edge. Against 18 measured binding energies HSE06 missed by 0.21 eV on average and by at most 0.74, nearly always binding too strongly. Other functionals' values weren't checked against measurements. Levels in wide-gap oxides and nitrides are probably less sure, since they move with the share of exact exchange. The large cell moved about 95% of r²SCAN's levels and bindings by 0.09 eV or less, though it tends to move a layered host's further. Searching 61 defects again, with three times the random moves, found a lower state in HSE06 for 5 of them, by 0.2 to 0.5 eV, and at 7 of 183 stable charges.", "definitions": "The two parts are nearest neighbours of their kinds of site, and an interstitial lies beside its partner or on an atom beside it. A binding energy is the separate parts' energy less the pair's, so it's positive where they attract. At a fixed charge the parts share it in the cheapest way that their counted states allow, which may leave a hole (h⁺) or an electron (e⁻) to the crystal. At a given Fermi level each has its own stable charge, and electrons come and go at that level. A neutral defect is the lowest of its neutral state and its charged ones with their carriers given to the crystal, at the band's edge or self-trapped. Each charge has the lowest sites, shape and spin that were found for it, so a level may join states on unlike sites. Levels are thermodynamic. Stable charges, structures and unlabelled values are HSE06's. A level at or just beyond an edge is of a localised state, and may lie inside the real gap, above all where HSE06's is too narrow. Another functional's values are for the same charges, from its own valence band, and may lie outside its own gap. They're left out where no such state was obtained in it, or its lowest isn't counted. A state isn't counted if a carrier has over 30% of its weight spread on the far half of the atoms, so shallow, hydrogen-like levels are missing, and such a donor or acceptor shows as charged across the gap. Nor is one in which the host breaks down at an extreme charge, by joining its anions with more holes than the parts bring or by further atoms leaving their sites, though most that have a milder charge's shape do count, as do most pairs with v_O at +2. Such states weren't searched in full. A state's energy is its cell's less the perfect cell's, with its electrons exchanged at the valence band's top and no reservoir for its atoms. Its nearest atoms are in Å from its middle. An atom's moment is the spin in its share of the cell, which can be a neighbour's dangling bond's. A small v is a vacancy.", "notes_with_values_in_HSE06_unless_they_name_another_method": [], "band_gap_eV": {"HSE06": 1.35, "r2SCAN": 1.03}, "binding_energies": {"at_fixed_charge": [{"reaction": "Be_In(-1) + Se_P(+1) → Be_In–Se_P(0)", "binding_eV": {"HSE06": 0.43, "r2SCAN": 0.42, "r2SCAN_in_the_large_cell": 0.41}}], "by_fermi_level_in_HSE06": [{"fermi_level": "the valence band's top", "reaction": "Be_In(-1) + Se_P(+1) → Be_In–Se_P(0)", "binding_eV": {"HSE06": 0.43}}, {"fermi_level": "mid-gap", "reaction": "Be_In(-1) + Se_P(+1) → Be_In–Se_P(0)", "binding_eV": {"HSE06": 0.43}}, {"fermi_level": "the conduction band's bottom", "reaction": "Be_In(-1) + Se_P(+1) → Be_In–Se_P(0)", "binding_eV": {"HSE06": 0.43}}], "between_neutral_defects_in_HSE06": {"binding_eV": {"HSE06": 1.78}, "with_their_carriers_in_the_crystal": ["Be_In(-1)", "Se_P(+1)"]}, "further_apart_in_r2SCAN": {"charge": 0, "about": "Some pairings beyond nearest neighbours, on the nearest pair's kinds of site, each relaxed once at its spin, with no search. A negative energy means that it's bound more strongly.", "pairings": [{"sites_apart_Å": 4.9, "energy_above_the_nearest_pair_eV": {"r2SCAN": 0.16}}]}}, "stable_charges_in_HSE06": [0], "charge_transition_levels": [], "parts_alone": {"Be_In": {"stable_charges_in_HSE06": [-1], "charge_transition_levels": []}, "Se_P": {"stable_charges_in_HSE06": [1], "charge_transition_levels": []}}, "states": [{"method": "HSE06, with r²SCAN's change to the finer mesh in its energy", "charge": 0, "stable_for_fermi_levels_eV": [0.0, 1.35], "net_spin_μB": 0, "structure": "One Be lies on a 4-fold site of In, with 3 P at 2.23 Å and 1 Se at 2.49 Å. One Se lies on a 4-fold site of P, with 1 Be at 2.49 Å and 3 In at 2.72 Å. Those two atoms are 2.49 Å apart.", "energy_eV": {"HSE06": 793.994}, "of_which_Kumagai_Oba_correction_eV": 0, "nearest_atoms": ["Be 0.72 0.72 -0.72", "Se -0.72 -0.72 0.72", "P 1.94 1.95 0.68", "P 1.94 -0.68 -1.95", "P -0.68 1.94 -1.94", "In 0.69 -2.36 2.36", "In -2.37 0.69 2.37", "In -2.37 -2.37 -0.69"]}], "search": {"charges_tried": [-2, -1, 0, 1, 2], "r2SCAN_relaxations_in_the_small_cell": 247, "r2SCAN_relaxations_in_the_main_cell": 15, "HSE06_relaxations": 1}, "host_crystal": {"lattice": "relaxed in r²SCAN", "primitive_cell_Å": ["2.9536 -2.9536 0.0000", "-2.9536 0.0000 -2.9536", "2.9536 2.9536 0.0000"], "atoms_Å": ["In 0.0000 0.0000 0.0000", "P 1.4768 -1.4768 -1.4768"], "static_permittivity_in_r2SCAN_xx_yy_zz": [12.7, 12.7, 12.7], "supercells": {"small": {"atoms": 64, "nearest_image_Å": 11.8}, "main": {"atoms": 216, "nearest_image_Å": 17.7, "matrix": [[-3, -6, -3], [-3, 0, 3], [-3, 0, -3]], "k_point": [0.23, -0.23, -0.25]}, "large": {"atoms": 512, "nearest_image_Å": 23.6}}}, "run_times": ["search of many r²SCAN relaxations, four at a time, in the small cell, 9 runs (64 atoms): 942 to 1,813 s each on 16 vCPUs (AMD EPYC).", "r²SCAN relaxation, in the main cell, 17 runs: 4 to 13 s each on one H100.", "HSE06 band edges, in the primitive cell (2 atoms): 10 s on 32 vCPUs (AMD EPYC).", "r²SCAN band edges, in the primitive cell, 2 runs (2 atoms): 5 to 24 s each on 32 vCPUs (AMD EPYC).", "HSE06 relaxation, in the main cell, 2 runs: 12 to 16 s each on one H100.", "r²SCAN single point, in the main cell on 2×2×2 k-points, 6 runs: 9 s each on one H100.", "r²SCAN single point, in the main cell: 4 s on one H100.", "r²SCAN relaxation, in the large cell, 2 runs: 12 to 20 s each on one H100."]}